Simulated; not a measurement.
{"series": "Interstitials at the basal 90° Shockley partial (Si core; double period) in 4H-SiC", "what_changes": "the defect", "about": "These values are gathered from the members' own records, and the series may have further members that aren't given here. A pair of members is compared in the methods that have both. The methods disagree on it if two put it in opposite orders, each by more than any stated margin, and it's otherwise too close to tell if one is within that margin. Signs are counted likewise. A percentage is null where the mean size is within the margin. Agreement between methods doesn't show that they're right.", "quantities": [{"quantity": "the binding energy at the best place found, with the Fermi level at mid-gap unless a note says otherwise, in eV (positive for attraction)", "methods_and_checks": ["Plane-wave PAW DFT, on periodic arrays of dislocations 1 to 4 nm apart. r²SCAN relaxed the structures, and the other methods are single points. This kind of calculation missed its small check against measurements. In Si, r²SCAN binds neutral O 44% and neutral B 90% more strongly than measured, and neutral Au 53% more weakly, though measurements average over sites. A weaker check of sites, mostly against images of nitride alloys, passed with 9 of 10: in eight cases in GaN, AlN and diamond (four from one experiment) r²SCAN puts the solute on the observed side of the core, as its size alone would, and in GaN it picks the dislocation that gathers more Al, but not the one that gathers more Mg. Binding energies in other hosts, and the charge levels, are unchecked."], "members": [{"member": "H", "note": "Its charge is +1 at the core and +1 in the perfect crystal.", "r²SCAN": 1.49, "HSE06": 1.39, "dielectric-dependent r²SCAN hybrid": 1.51}, {"member": "He", "r²SCAN": 0.59, "HSE06": 0.57, "dielectric-dependent r²SCAN hybrid": 0.59}, {"member": "Li", "note": "Its charge is +1 at the core and +1 in the perfect crystal.", "r²SCAN": 0.55, "HSE06": 0.52, "dielectric-dependent r²SCAN hybrid": 0.53}, {"member": "B", "note": "Its charge is +1 at the core and +1 in the perfect crystal. Its record lists doubts.", "r²SCAN": 3.27, "HSE06": 3.12, "dielectric-dependent r²SCAN hybrid": 3.31}, {"member": "C", "note": "Its record lists doubts.", "r²SCAN": 3.68, "HSE06": 3.73, "dielectric-dependent r²SCAN hybrid": 3.63}, {"member": "N", "note": "Its charge is +1 at the core and 0 in the perfect crystal.", "r²SCAN": 3.2, "HSE06": 3.31, "dielectric-dependent r²SCAN hybrid": 3.22}, {"member": "O", "r²SCAN": 3.45, "HSE06": 3.31, "dielectric-dependent r²SCAN hybrid": 3.48}, {"member": "F", "note": "Its charge is +1 at the core and −1 in the perfect crystal.", "r²SCAN": 2.59, "HSE06": 2.82, "dielectric-dependent r²SCAN hybrid": 2.79}, {"member": "Na", "note": "Its charge is +1 at the core and +1 in the perfect crystal.", "r²SCAN": 1.92, "HSE06": 1.88, "dielectric-dependent r²SCAN hybrid": 1.92}, {"member": "Al", "note": "Its charge is +1 at the core and +3 in the perfect crystal.", "r²SCAN": 2.09, "HSE06": 1.77, "dielectric-dependent r²SCAN hybrid": 1.95}, {"member": "Si", "note": "Its charge is +1 at the core and +2 in the perfect crystal.", "r²SCAN": 4.29, "HSE06": 4.11, "dielectric-dependent r²SCAN hybrid": 4.37}, {"member": "Ni", "r²SCAN": 1.47, "HSE06": 1.45, "dielectric-dependent r²SCAN hybrid": 1.47}], "agreement": {"margin": 0.03, "all methods": {"on_each_member's_sign": {"agree": 12, "disagree": 0}, "on_each_pair's_order": {"agree": 62, "disagree": 3, "too_close_to_tell": 1}}, "HSE06 against r²SCAN": {"on_each_member's_sign": {"agree": 12, "disagree": 0}, "on_each_pair's_order": {"agree": 62, "disagree": 2, "too_close_to_tell": 2}, "mean_difference": -0.0508, "mean_absolute_difference_as_percent_of_the_mean_size": 4.9, "mean_absolute_difference_in_changes_between_members_as_percent_of_their_mean_size": 11.4}, "dielectric-dependent r²SCAN hybrid against r²SCAN": {"on_each_member's_sign": {"agree": 12, "disagree": 0}, "on_each_pair's_order": {"agree": 64, "disagree": 0, "too_close_to_tell": 2}, "mean_difference": 0.015, "mean_absolute_difference_as_percent_of_the_mean_size": 2.1, "mean_absolute_difference_in_changes_between_members_as_percent_of_their_mean_size": 5.8}}}]}